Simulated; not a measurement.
{"formula": "Ba2PdOsO6", "space_group": "C2/m", "property": "plasma frequency and Fermi velocity", "method": {"name": "r²SCAN", "program": "The DFT code and BoltzTraP2 26.3.1", "known_error": "In our tests on 28 metals, its plasma frequencies missed the measured ones by 13% in the median and were mostly too high, most of all in the magnets Fe and FeSn, at 1.7 and 2.6 times the measured."}, "notes": ["BoltzTraP2 interpolated the bands from 580 irreducible k-points. The sums over the Fermi surface are at 300 K, without spin–orbit coupling. The plasma frequency is Drude's, unscreened. All electrons are taken to have one mean free path λ, which isn't calculated. Correlations that make electrons heavier are left out.", "These are the figures of the magnetic order that is given, and can change much with that order.", "The remaining notes are on the crystal's structure and ground state.", "Without a U, r²SCAN can turn an insulating oxide or halide with moments into a metal.", "The magnetic orders were compared without spin–orbit coupling, which is strong on Os, and can change which is lowest.", "r²SCAN can give a metal moments that are too large, or that the real one lacks, and can choose the wrong order."], "caution": "Some of these results are doubtful; see the notes after them.", "values": {"plasma_frequency_eV": 0.26, "rms_fermi_velocity_1e5_m_per_s": 1.04, "resistivity_times_mean_free_path_1e-16_ohm_m2": 877, "lowest_plasma_frequency_eV": 0.17, "highest_plasma_frequency_eV": 0.29, "resistivity_times_mean_free_path_along_best_axis_1e-16_ohm_m2": 682, "resistivity_times_mean_free_path_along_worst_axis_1e-16_ohm_m2": null}, "structure": {"cell": {"a": 11.032, "b": 5.43, "c": 5.235, "beta": 109.92}, "sites": [["Ba", "4i", 0.2315, 0, 0.7192], ["Pd", "2a", 0, 0, 0], ["Os", "2d", 0, 0.5, 0.5], ["O", "4i", 0.3227, 0, 0.2526], ["O", "8j", 0.0539, 0.2518, 0.3025]], "relaxed_in": "r²SCAN", "starting_structure": "a calculated one from the Alexandria database"}, "ground_state": {"method": "r²SCAN", "program": "dft", "energy_above_hull_meV_per_atom": 47, "magnetic_order": "antiferromagnetic"}, "notes_on_the_results": {"notes": ["The plasma frequency is 0.17 eV at 13° from the normal to the bc plane and 0.29 across that direction, with a root mean square of 0.26. On their own k-mesh, these sums have 0.035 states per eV and atom at the Fermi level.", "The resistivity times λ is 682 × 10⁻¹⁶ Ω m² along b, 770 at 10° from c and 1500 at 10° from the normal to the bc plane, with a harmonic mean of 877. A product of over 999 isn't given as a value, since it is only rough, and the k-mesh's noise can make it far too low.", "A plasma frequency under 0.2 eV may be mostly the k-mesh's noise.", "In this method it has few carriers, whose number rests on a slight overlap of the bands, so these figures are only rough."]}, "run_times": {"this_property": ["r²SCAN single point with band energies, 5 runs (20 atoms, 320 k-points, spin-polarised): from 62 s (bands at 82 k-points) to 2.0 min (bands at 320 k-points) on 16 vCPUs (Intel Xeon), summing to 8.6 min.", "BoltzTraP2, band interpolation and Boltzmann transport, 3 runs (20 atoms, 6 bands): from 2 s (82 irreducible k-points) to 5 s (580 irreducible k-points) on 4 vCPUs (AMD EPYC), summing to 10 s.", "Together these used 2.3 vCPU-hours."]}}